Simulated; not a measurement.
{"formula": "Ti4RuIr3", "space_group": "Fmmm", "property": "electric field gradients and quadrupole couplings", "method": {"name": "r²SCAN", "program": "dft", "known_error": "These runs use's own PAW data, which differ from the ground state's."}, "notes": ["The gradients are for atoms at rest. Vzz is the tensor's principal value of largest size. A coupling is the size of eQVzz/h, for the isotope's tabulated quadrupole moment Q (Stone, IAEA, INDC(NDS)-0833, 2021). A site's number counts its element's sites in the structure's order.", "Spin–orbit coupling is left out, which can move the gradients at and beside Ir. In our tests it moved some heavy elements' by next to nothing, and Bi's in Bi₂Se₃ by over half."], "caution": "Some of these results are doubtful; see the notes after them.", "structure": {"cell": {"a": 5.95, "b": 6.672, "c": 11.907}, "sites": [["Ti", "16j", 0.25, 0.25, 0.1241], ["Ru", "4a", 0, 0, 0], ["Ir", "4b", 0, 0, 0.5], ["Ir", "8i", 0, 0, 0.2506]], "relaxed_in": "r²SCAN", "starting_structure": "a calculated one from the Alexandria database"}, "values": {"sites": {"Ti": {"Vzz_1e21_V_per_m2": -0.47, "asymmetry": 0.54, "isotope": "49Ti", "quadrupole_coupling_size_MHz": 2.81, "highest_NQR_line_MHz": 0.585}, "Ru": {"Vzz_1e21_V_per_m2": 5.85, "asymmetry": 0.32, "isotope": "101Ru", "quadrupole_coupling_size_MHz": 65.1, "highest_NQR_line_MHz": 19.1}, "Ir1": {"Vzz_1e21_V_per_m2": -10.6, "asymmetry": 0.86, "Vzz_axis": "along a (towards a neighbouring Ru)", "isotope": "191Ir", "quadrupole_coupling_size_MHz": 209, "highest_NQR_line_MHz": 116}, "Ir2": {"Vzz_1e21_V_per_m2": 8.78, "asymmetry": 0.88, "Vzz_axis": "along b", "isotope": "191Ir", "quadrupole_coupling_size_MHz": 173, "highest_NQR_line_MHz": 97.2}}}, "ground_state": {"method": "r²SCAN", "program": "dft", "energy_above_hull_meV_per_atom": 46, "magnetic_order": "none"}, "notes_on_the_results": {"notes": ["By Löwdin's projections in the DFT code, Ir1's d orbitals hold 7.98 electrons, and dxy + dx²−y² − (dxz + dyz)/2 − dz² is +0.03, with z along the axis of Vzz; Ir2's d orbitals hold 8.00 electrons, and dxy + dx²−y² − (dxz + dyz)/2 − dz² is −0.11, with z along the axis of Vzz. These counts move charge from anions to cations, so they compare only between sites with like neighbours, and to about 0.03 electron. A positive imbalance makes Vzz more positive, but uneven p orbitals, which aren't counted, often outweigh it.", "The gradient at Ir1 and Ir2 is less sure than the known error says.", "At Ti and Ru, a coarser mesh of k-points may change the gradient by up to a quarter, or by 0.04 × 10²¹ V/m² where it is small.", "Where the asymmetry is near 1, Vzz's sign and axis say little."]}, "run_times": {"this_property": ["r²SCAN single point with electric field gradients (8 atoms, 3,456 k-points): 2.4 min on 4 vCPUs (Intel Xeon).", "r²SCAN single point with electric field gradients on a coarser k-mesh as a check (8 atoms, 1,536 k-points): 1.9 min on 4 vCPUs (Intel Xeon).", "r²SCAN single point (8 atoms, 720 k-points): 39 s on 4 vCPUs (AMD EPYC).", "Together these used 20 vCPU-minutes."]}}